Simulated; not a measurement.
{"formula": "Sc4GeN2S", "space_group": "P-6m2", "property": "band gap", "method": {"name": "HSE06, without phonons or spin–orbit coupling", "program": "dft", "known_error": "In our tests HSE06 closed several narrow gaps, of up to 0.3 eV, and an optical one of 0.75 eV. A zero can also be false where the real crystal has a lower symmetry."}, "notes": ["The calculation keeps the crystal's symmetry, so it could miss a gap that needs orbitals or charges to order, or atoms to pair."], "values": {"band_gap_eV": 0.0}, "structure": {"cell": {"a": 3.304, "c": 12.598}, "sites": [["Sc", "2g", 0, 0, 0.3599], ["Sc", "2h", "1/3", "2/3", 0.1693], ["Ge", "1a", 0, 0, 0], ["N", "2i", "2/3", "1/3", 0.2658], ["S", "1d", "1/3", "2/3", 0.5]], "relaxed_in": "r²SCAN", "starting_structure": "a calculated one from the Open Quantum Materials Database"}, "ground_state": {"method": "r²SCAN", "program": "dft", "energy_above_hull_meV_per_atom": 91, "band_gap_eV": 0.0, "magnetic_order": "none"}, "run_times": {"this_property": ["HSE06 single point with band energies (8 atoms, 192 k-points, bands at 4 k-points): 24 s on 16 vCPUs (AMD EPYC)."]}}